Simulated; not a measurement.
{"property": "XPS core-level shifts at a defect", "host": "Hf₀.₅Zr₀.₅O₂ in hafnia's polar orthorhombic form, with Hf and Zr in alternate (001) planes", "formula": "HfZrO4", "space_group": "Pc", "defect": "F on a site of O", "symbol": "F_O(-1)", "charge": -1, "series": ["Core-level shifts of F in Hf₀.₅Zr₀.₅O₂ in hafnia's polar orthorhombic form, with Hf and Zr in alternate (001) planes", "Core-level shifts of the host's atoms around a guest on a site of O in Hf₀.₅Zr₀.₅O₂ in hafnia's polar orthorhombic form, with Hf and Zr in alternate (001) planes"], "method": "Every value is calculated by DFT, and not measured, in the plane-wave PAW program VASP 6.6.1. The cell has 144 sites, on a lattice from r²SCAN in our DFT code, with one mean-value k-point, a cutoff of 410 eV and the PAW files F, Hf_sv_GW, O and Zr_sv. The start is the lowest state of this charge in an earlier search of many sites, shapes and spins, in r²SCAN and HSE06. Its relaxation is in the meta-GGA r²SCAN, as a closed shell. That state's bonds, charges and core levels are used to choose at most three atoms, within 5.5 Å of the defect. On that structure, r²SCAN, the screened hybrid HSE06 and the GGA PBEsol give each one's binding energy as the difference of two total energies (ΔSCF), without and with a whole core hole. Its electron leaves the cell, the valence electrons relax, and the atoms and the other core electrons are held. The hole has no spin, and there is no spin–orbit coupling. Such an energy holds a constant of the PAW file, so only its shift is given, from a reference in the same supercell. Our own code aligns each cell with the perfect one by its far atoms' core levels, and takes out the potential of a charged defect's images, as Kumagai and Oba's point charges (Phys. Rev. B 89, 195205) in the crystal's calculated static permittivity. Bader charges are from critic2, with the smooth valence density summed in the whole density's basins, so they can differ from all-electron ones. The warm-ups start from neutral atoms' density, which in a charged cell draws a harmless warning from VASP's mixer (BRMIX).", "definitions": "A positive shift is to a higher binding energy. It's that between two peaks of one sample, with one Fermi level, in the limit of few defects. A defect that moves the Fermi level also moves all the peaks together, which isn't counted. A charged defect's own potential is counted, with no screening by free carriers or by a nearby defect of the other sign. The initial-state part is from the Kohn–Sham core level in the ground state, and the screening part is the rest, which is negative where the electrons screen the hole better than at the reference. The final state is the one that an SCF with a closed shell reached, and there are no satellites, widths or intensities. Few atoms lie beside a dilute defect, so a shift doesn't show that its peak could be seen. A small v is a vacancy.", "lab_check": "This method missed its lab check, whose mark was a mean miss of 25%. On 36 shifts of a host's atom with one or two known bonds changed, r²SCAN's mean miss was 0.63 eV, or 56% of the measured shifts' mean size (59% in HSE06 and 52% in PBEsol). Of the 34 that were measured at 0.3 eV or more, it gave 33 the right sign and 1 almost no shift, but it gave the smaller shift of Si–H in silicon the wrong sign. All are lines of O, C, Si, Ge or As, so no metal's line was checked, and none was measured at a lone defect in a bulk crystal. They are of the same bond at a surface, at an interface or in a film, where its strain, screening and charge differ. Our shift was too large in 13 of the 14 where our defect was charged (mostly O–H), and too small in 15 of the 22 where it was neutral. On 6 shifts between two forms of a guest, mostly in heavily doped or implanted samples, r²SCAN's mean miss was 2.55 eV (89%), with every sign right. Most of that miss is from two shifts in SiO₂ between forms of opposite charge, which it made about 2.5 times too large.", "known_error": "In our tests in r²SCAN, a cell about twice as large moved 35 shifts at 16 charged defects by a mean 0.02 eV (1.5% of their mean size) and at most 0.08, and 12 shifts at 6 neutral ones by a mean 0.04 eV (6%) and at most 0.15, at a deep defect in silicon. A cutoff of 600 eV with harder PAW files for the light elements moved 20 shifts by a mean 0.01 eV (0.7%). Like atoms' core levels in the perfect cells differ by up to 0.04 eV, and mostly by under 0.01, so a shift of under 0.1 eV means little. Searching 61 defects again, with three times the random moves, found a lower state at 7 of their 183 stable charges (4%).", "lines": [{"line": "F 1s", "atom": "F1", "which": "the defect's own F", "neighbours_in_r²SCAN": "2 Zr at 2.21 to 2.24 Å, 1 Hf at 2.26 Å and 6 O at 2.44 to 2.84 Å", "Bader_charge_in_r²SCAN_e": -0.81, "against": "the line of F_O(+1) in the same crystal", "shift_eV": {"r²SCAN": -0.5, "HSE06": -0.53, "PBEsol": -0.45}, "agreement_between_methods": "The three methods agree on the sign. They span 0.08 eV, or 16% of their mean size.", "parts_in_r²SCAN_eV": {"initial_state": -0.44, "screening": -0.06}, "alignment_and_images_included_in_r²SCAN_eV": -0.25, "reference_sites_in_r²SCAN": [{"neighbours": "2 Hf at 2.14 to 2.28 Å, 1 Zr at 2.32 Å and 5 O at 2.49 to 2.73 Å", "Bader_charge_e": -0.81}]}, {"line": "Zr 3d", "atom": "Zr2", "which": "the Zr whose bonds the defect changes most, or one of several such, which is on or near a site of its own, 2.2 Å from the nearest part of the defect", "neighbours_in_r²SCAN": "6 O at 2.09 to 2.51 Å and 1 F at 2.21 Å", "Bader_charge_in_r²SCAN_e": 2.23, "against": "the line of Zr in the perfect crystal", "shift_eV": {"r²SCAN": -1.76, "HSE06": -2.1, "PBEsol": -1.45}, "agreement_between_methods": "The three methods agree on the sign. They span 0.65 eV, or 37% of their mean size.", "parts_in_r²SCAN_eV": {"initial_state": -0.8, "screening": -0.96}, "alignment_and_images_included_in_r²SCAN_eV": -0.1, "reference_sites_in_r²SCAN": [{"neighbours": "7 O at 2.04 to 2.26 Å", "Bader_charge_e": 2.67}]}, {"line": "O 1s", "atom": "O5", "which": "the O whose bonds the defect changes most, or one of several such, which is on or near a site of its own, 2.4 Å from the nearest part of the defect", "neighbours_in_r²SCAN": "2 Zr at 2.08 to 2.21 Å, 2 Hf at 2.10 to 2.61 Å, 1 F at 2.44 Å and 2 O at 2.49 to 2.57 Å", "Bader_charge_in_r²SCAN_e": -1.36, "against": "the line of O on the same kind of site in the perfect crystal", "shift_eV": {"r²SCAN": -0.21, "HSE06": -0.23, "PBEsol": -0.14}, "shift_from_the_mean_line_of_all_its_sites_eV": {"r²SCAN": -0.43, "HSE06": -0.46, "PBEsol": -0.36}, "agreement_between_methods": "The three methods agree on the sign. They span 0.09 eV, or 47% of their mean size.", "parts_in_r²SCAN_eV": {"initial_state": -0.09, "screening": -0.12}, "alignment_and_images_included_in_r²SCAN_eV": -0.1, "reference_sites_in_r²SCAN": [{"share": 0.25, "neighbours": "2 Hf at 2.12 to 2.24 Å and 2 Zr at 2.15 to 2.26 Å", "Bader_charge_e": -1.34, "shift_from_the_mean_eV": 0.21}, {"share": 0.25, "neighbours": "2 Hf at 2.13 to 2.25 Å and 2 Zr at 2.13 to 2.26 Å", "Bader_charge_e": -1.34, "shift_from_the_mean_eV": 0.23}, {"share": 0.25, "neighbours": "2 Hf at 2.04 to 2.13 Å and 1 Zr at 2.17 Å", "Bader_charge_e": -1.32, "shift_from_the_mean_eV": -0.22}, {"is_this_atom's": true, "share": 0.25, "neighbours": "2 Zr at 2.04 to 2.16 Å and 1 Hf at 2.13 Å", "Bader_charge_e": -1.32, "shift_from_the_mean_eV": -0.22}]}], "structure_in_r²SCAN": {"shape": "One F lies on a 3-fold site of O, with 2 Zr at 2.21 to 2.24 Å, 1 Hf at 2.26 Å and 6 O at 2.44 to 2.84 Å. Of the host's other atoms, these have drawn together: Hf–O from 3.28 to 2.61 Å. The site of O that holds F is of kind 4 of 4, which has 2 Zr at 2.03 to 2.16 Å and 1 Hf at 2.13 Å in the perfect crystal.", "largest_force_eV_per_Å": 0.03, "triplet_above_the_closed_shell_at_this_structure_and_k_point_eV": 0.74, "nearest_and_most_shifted_atoms": {"columns": "atom, x, y and z (Å from the defect's middle), Bader charge (e), and initial-state shift (eV; F 1s, Hf 4f, O 1s and Zr 3d) from its own site in the perfect crystal, or for one of the defect's own atoms from its reference", "rows": ["F1 0.000 0.000 0.000 -0.81 -0.44", "Zr2 -1.149 -1.721 0.782 +2.23 -0.80", "Zr3 1.848 1.053 0.711 +2.67 -0.02", "Hf4 -0.670 1.014 -1.902 +2.67 +0.18", "O5 -2.362 -0.375 -0.482 -1.36 -0.09", "O6 0.730 2.283 -0.594 -1.34 -0.15", "O7 2.556 -0.672 -0.077 -1.32 -0.06", "O8 1.174 0.033 2.482 -1.32 -0.09", "O9 1.120 0.000 -2.548 -1.32 -0.13", "O10 0.676 -2.675 -0.657 -1.33 -0.26", "O11 -1.856 2.136 -0.620 -1.31 -0.30", "O12 -1.448 -0.632 2.542 -1.34 +0.18", "O13 0.517 2.407 1.951 -1.35 -0.05", "O14 -1.463 -0.631 -2.788 -1.31 -0.17", "Hf15 2.047 -1.687 -1.895 +2.64 -0.17", "O16 0.497 -2.644 1.933 -1.35 -0.29", "Hf17 -3.194 -1.708 3.123 +2.38 -0.55", "Zr18 -0.877 -1.676 -4.482 +2.66 -0.29", "Hf19 -0.529 -4.039 3.202 +2.63 -0.36", "Zr20 -3.545 -3.948 0.674 +2.57 -0.40"]}, "references": {"F_O(+1)": "One F lies on a 3-fold site of O, with 2 Hf at 2.14 to 2.28 Å, 1 Zr at 2.32 Å and 5 O at 2.49 to 2.73 Å. The site of O that holds F is of kind 3 of 4, which has 2 Hf at 2.04 to 2.13 Å and 1 Zr at 2.17 Å in the perfect crystal."}, "primitive_cell_Å": ["0.0000 5.0511 0.0000", "-0.0077 0.0000 5.0781", "5.2654 0.0000 -0.0080"], "supercell_matrix": [[-2, 1, -1], [1, -2, -1], [-1, -2, 1]], "nearest_image_Å": 12.5}, "run_times": ["r²SCAN relaxation in VASP, with core levels and a triplet's single point, 2 runs (144 atoms): 876 to 1,314 s each on 16 vCPUs (AMD EPYC).", "r²SCAN relaxation of the perfect cell in VASP, with core levels (144 atoms): 748 s on 16 vCPUs (AMD EPYC).", "r²SCAN single point in VASP, and its Bader charges in critic2, 3 runs (144 atoms): 203 to 243 s each on 16 vCPUs (AMD EPYC, Intel Xeon).", "r²SCAN single points without a core hole and with each, in VASP, from a semilocal warm-up, 4 runs (144 atoms): 449 to 1,071 s each on 16 vCPUs (AMD EPYC, Intel Xeon).", "HSE06 single point without a core hole, in VASP, from a semilocal warm-up, 3 runs (144 atoms): 1,034 to 1,770 s each on 16 vCPUs (AMD EPYC, Intel Xeon).", "HSE06 single point with a core hole, in VASP, from a semilocal warm-up, 9 runs (144 atoms): 953 to 1,483 s each on 16 vCPUs (AMD EPYC, Intel Xeon).", "PBEsol single points without a core hole and with each, in VASP, from a semilocal warm-up, 4 runs (144 atoms): 162 to 649 s each on 16 vCPUs (AMD EPYC, Intel Xeon).", "PBEsol single point without a core hole, in VASP, from a semilocal warm-up (144 atoms): 122 s on 16 vCPUs (AMD EPYC)."]}